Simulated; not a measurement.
{"formula": "Y4CBrCl4", "space_group": "C2/m", "property": "relaxed structure and formation energy", "method": {"name": "r²SCAN+rVV10", "program": "dft", "known_error": "On compounds with a large volume per atom in our tests, it missed measured formation enthalpies by 0.06 eV per atom and volumes by 1.7% on average. Its competing phases and elements may have used any of our builds. Put on one zero, their energies agreed within 0.13 meV per atom in nine of ten, but about one magnetic run in fifty ended in another state."}, "notes": ["A learned potential took the relaxation's first steps, and DFT finished it. No distortion of lower symmetry was looked for, except any that an order of spins or orbitals brings, so the crystal may be unstable against one.", "The hull is built from a list of measured and predicted phases of these elements, in the same method. Most of those were relaxed by a learned potential and then loosely by DFT, which in a few left the potential's cell as it was.", "In our tests the cohesive energies of 22 transition metals missed by 0.4 eV per atom on average, and a compound carries its elements' errors in proportion.", "The states at the Fermi level are averaged over about 0.1 eV.", "A label such as Y1 counts that element's sites, in the structure's order.", "Our list of phases has no other structure of this formula, so none was compared."], "structure": {"cell": {"a": 16.709, "b": 3.734, "c": 7.914, "beta": 105.1}, "sites": [["Y", "4i", 0.1482, 0, 0.0821], ["Y", "4i", 0.5011, 0, 0.2057], ["C", "2a", 0, 0, 0], ["Br", "2c", 0, 0, 0.5], ["Cl", "4i", 0.3292, 0, 0.1602], ["Cl", "4i", 0.3297, 0, 0.6616]], "relaxed_in": "r²SCAN+rVV10", "before_relaxation": {"source": "a calculated one from the Open Quantum Materials Database", "space_group": "C2/m", "cell": {"a": 17.03, "b": 3.767, "c": 8.062, "beta": 104.1}, "sites": [["Y", "4i", 0.1449, 0, 0.0807], ["Y", "4i", 0.499, 0, 0.2023], ["C", "2a", 0, 0, 0], ["Br", "2c", 0, 0, 0.5], ["Cl", "4i", 0.3286, 0, 0.1522], ["Cl", "4i", 0.3348, 0, 0.6694]]}}, "values": {"formation_energy_eV_per_atom": -1.979, "energy_above_hull_meV_per_atom": 11, "cohesive_energy_eV_per_atom": 5.16, "band_gap_eV": 0.0, "states_at_fermi_level_per_eV_per_atom": 0.4, "unenhanced_sommerfeld_coefficient_mJ_per_K2_per_mol_of_atoms": 0.94, "density_g_per_cm3": 4.11, "volume_Å3_per_atom": 23.84, "magnetic_order": "none", "dimensions_of_bonding": 3, "is_polar": false, "nearest_neighbours_Å": {"Y–C": 2.39, "Y–Cl": 2.71, "Y–Br": 2.99}, "neighbours": {"Y1": "1 C at 2.39 Å, 5 Cl (2 at 2.71, 2 at 2.77 and 1 at 2.92 Å) and 4 Y (2 at 3.43 and 2 at 3.46 Å) [YCCl₅ octahedron, angles 80 to 98°]", "Y2": "2 C at 2.47 Å (98° apart), 2 Cl at 2.75 and 2.80 Å, 2 Br at 2.99 Å and 5 Y (1 at 3.25, 2 at 3.43 and 2 at 3.46 Å) [YC₂Cl₂Br₂ octahedron, angles 77 to 98°]", "C": "6 Y (2 at 2.39 and 4 at 2.47 Å)", "Br": "4 Y at 2.99 Å", "Cl1": "4 Y (2 at 2.77, 1 at 2.80 and 1 at 2.92 Å)", "Cl2": "3 Y (2 at 2.71 and 1 at 2.75 Å)"}, "lowest_mixture_of_other_formulas": [{"formula": "Y3CCl3", "space_group": "I4_132", "share_of_atoms": 0.434, "formation_energy_eV_per_atom": -1.896, "structure_is_by_analogy": true}, {"formula": "Y7C2Cl10", "space_group": "C2/m", "share_of_atoms": 0.262, "formation_energy_eV_per_atom": -2.16, "structure_is_by_analogy": true}, {"formula": "Y2BrCl2", "space_group": "C2/m", "share_of_atoms": 0.19, "formation_energy_eV_per_atom": -2.092, "structure_is_from": "OQMD"}, {"formula": "Y4CBr6", "space_group": "C2/c", "share_of_atoms": 0.114, "formation_energy_eV_per_atom": -1.791, "structure_is_by_analogy": true}], "energy_above_that_mixture_meV_per_atom": 11}, "notes_on_the_results": {"notes": ["Through its 1 C and 5 Cl, Y1 shares edges with 8 Y, and corners with 2 Y (Y–C/Cl–Y 175 to 180°). Through its 2 C, 2 Br and 2 Cl, Y2 shares edges with 8 Y, and corners with 5 Y (Y–C/Cl/Br–Y 175 to 180°).", "The formation energy is relative to hcp Y (ferromagnetic in r²SCAN+rVV10, unlike the real metal; the moments lower that metal by about 40 meV per Y atom), graphite, solid Br₂ and Cl₂ molecules.", "Weak moments appear on a coarse mesh of k-points, but the finest leaves only a net 0.29 μB in its cell of 10 atoms, which counts as a trace."]}, "run_times": {"relaxation_and_ground_state": ["The learned potential PET-MAD, first guess at the structure, which DFT may not use (10 atoms): 18 s on 4 vCPUs (AMD EPYC).", "r²SCAN+rVV10 single point, 2 runs (10 atoms): 12 s (96 k-points, light settings) and 16 s (36 k-points, spin-polarised) on 4 vCPUs (Intel Xeon).", "r²SCAN+rVV10 single point, 11 runs (spin-polarised): from 4 s (10 atoms, 108 k-points, light settings) to 64 s (20 atoms, 60 k-points, light settings) on 16 vCPUs, summing to 3.2 min.", "r²SCAN+rVV10 relaxation (10 atoms, 160 k-points, spin-polarised, 5 steps): 22 s on 16 vCPUs (Intel Xeon).", "r²SCAN+rVV10 single point with band energies (10 atoms, 192 k-points, bands at 282 k-points): 14 s on 16 vCPUs (Intel Xeon).", "Together these used 65 vCPU-minutes."]}}